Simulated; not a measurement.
{"formula": "YFe4Ge2", "space_group": "P4_2/mnm", "property": "surface energy and work function", "of": {"face": "(0 0 1)", "termination": "YFe4Ge2, with YFe4Ge2 at 1.78 Å beneath it as cut"}, "method": {"name": "r²SCAN on a slab", "program": "dft", "known_error": "In our r²SCAN tests on four faces of Fe and Ni, work functions were 0.25 to 1.0 eV too low, and Fe's mean surface energy matched measurement; other magnets' are untested."}, "notes": ["The slab was started in the crystal's magnetic order, and no other was tried at the face.", "The surface stress is rough: in our test on one face of a metal, it went from 0.8 to 1.9 N/m with the mesh and the thickness.", "The moments are sizes, for each element's outermost atoms, however deep those lie. Each is within a sphere whose radius is about 0.4 of its atom's shortest bond, so a change in that bond at the face changes the value by that alone.", "The slab is bare and stoichiometric. A learned potential (PET-OMat) chose its cut and starting positions, from which r²SCAN relaxed it. A reconstruction may have been missed, and no other thickness was tried.", "The remaining notes are on the crystal's structure and ground state.", "r²SCAN puts the magnetic metals Cr, Fe and Co too low in energy beside many of their compounds, so one that has been made can seem unstable, most of all where that element is among its competing phases.", "r²SCAN can give a metal moments that are too large, or that the real one lacks, and can choose the wrong order."], "caution": "The crystal's structure or ground state is in some doubt; see the notes after the results.", "structure": {"cell": {"a": 7.727, "c": 3.562}, "sites": [["Y", "2a", 0, 0, 0], ["Fe", "8i", 0.1515, 0.5774, 0], ["Ge", "4f", 0.2825, 0.2825, 0]], "relaxed_in": "r²SCAN", "starting_structure": "a calculated one from the Materials Cloud three-dimensional crystals database, as copied in the data set Massive Atomic Diversity", "slab": {"atoms": 42, "thickness_A": 10.7, "surface_cell": {"a": 7.73, "b": 7.73, "gamma": 90.0}}}, "values": {"surface_energy_J_per_m2": 1.64, "work_function_eV": 3.86, "tensile_surface_stress_averaged_over_directions_N_per_m": 0.4, "outer_atoms_move_out_from_slab_middle_A": {"Y": -0.02, "Fe": -0.2, "Ge": 0.16}, "moment_within_spheres_of_topmost_atoms_μB": {"Fe": 2.88}, "their_moment_within_spheres_in_the_crystal_μB": {"Fe": 2.7}}, "ground_state": {"method": "r²SCAN", "program": "dft", "energy_above_hull_meV_per_atom": 69, "magnetic_order": "ferromagnetic"}, "notes_on_the_results": {"notes": ["The cut breaks 13.4 Fe–Fe (2.57 Å), 13.4 Fe–Ge (2.44 Å), 13.4 Y–Fe (3.28 Å), 6.7 Y–Ge (2.97 Å) and 3.3 Y–Y (3.56 Å) bonds per nm², for the two new faces together.", "The remaining notes are on the crystal's structure and ground state.", "Another structure of this formula, one from the Materials Project in space group Pnnm, lies 26 meV per atom below the crystal."]}, "run_times": {"this_property": ["The learned potential PET-OMat, first guess at the structure, which DFT may not use (14 atoms): 13 s on 4 vCPUs (AMD EPYC).", "The learned potential PET-OMat, screening and relaxations of candidate slabs, 3 runs (at most 96 atoms): from 47 s (1 face) to 3.7 min (10 faces) on 16 vCPUs, summing to 5.4 min.", "r²SCAN relaxation in a fixed cell (42 atoms, 44 k-points, spin-polarised, cell with vacuum, 7 steps): 12 s on one H100 GPU.", "r²SCAN single point, 2 runs (spin-polarised): 61 s (14 atoms, 1,008 k-points) and 2.0 min (42 atoms, 80 k-points, cell with vacuum) on 16 vCPUs.", "r²SCAN single point (14 atoms, 960 k-points, spin-polarised): 4.4 min on 4 vCPUs (Intel Xeon 6975P-C).", "r²SCAN relaxation in a fixed cell, 2 runs (spin-polarised, cell with vacuum): 91 s (42 atoms, 25 k-points, 6 steps) and 1.8 min (28 atoms, 55 k-points, 7 steps) on 16 vCPUs (AMD EPYC).", "r²SCAN single point, 3 runs (spin-polarised): from 29 s (14 atoms, 931 k-points) to 2.1 min (28 atoms, 112 k-points, cell with vacuum) on 16 vCPUs (AMD EPYC), summing to 4.1 min.", "Together these used 4.5 vCPU-hours and 12 s of an H100.", "These runs were for 3 cuts of its faces together."]}}